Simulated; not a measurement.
{"formula": "RbTl2Br4", "space_group": "P2/m", "property": "band gap", "method": {"name": "HSE06, without phonons or spin–orbit coupling, but for the values that name the coupling", "program": "dft", "known_error": "We have no test on such magnets, and in our tests on 44 magnetic insulators of 3d metals HSE06 missed the measured gap by 0.7 eV on average."}, "notes": ["Whether the gap is direct is judged in the zone of the magnetic cell, which is twice as large as the crystal's primitive cell and folds its bands.", "That is with the moments along c, and is only an estimate, since a magnet's band edges may be other states in the two methods.", "The remaining notes are on the crystal's structure and ground state.", "r²SCAN+rVV10 can choose the wrong magnetic order, or give one to a crystal that really has none."], "caution": "The crystal's structure or ground state is in some doubt; see the notes after the results.", "structure": {"cell": {"a": 7.946, "b": 4.64, "c": 8.414, "beta": 108.52}, "sites": [["Rb", "1a", 0, 0, 0], ["Tl", "1f", 0, 0.5, 0.5], ["Tl", "1g", 0.5, 0, 0.5], ["Br", "2m", 0.2026, 0, 0.6978], ["Br", "2n", 0.2299, 0.5, 0.2791]], "relaxed_in": "r²SCAN+rVV10", "starting_structure": "a calculated one from the Alexandria database"}, "values": {"band_gap_eV": 0.58, "gap_type": "indirect", "least_direct_gap_eV": 0.75, "band_gap_with_spin_orbit_eV": 0.58, "sizes_of_the_largest_moments_within_atomic_spheres_μB": {"Tl": 0.25}}, "ground_state": {"method": "r²SCAN+rVV10", "program": "dft", "energy_above_hull_meV_per_atom": 121, "band_gap_eV": 0.14, "band_gap_with_spin_orbit_eV": 0.14, "magnetic_order": "antiferromagnetic"}, "notes_on_the_results": {"notes": ["Spin–orbit coupling doesn't change the gap in r²SCAN+rVV10 on this structure, and so is taken not to change HSE06's.", "The coupling changes the ground state's gap by at most a third, and on average narrows its direct gaps by under a third of the least one, so the bands are taken not to be inverted by it.", "The remaining notes are on the crystal's structure and ground state.", "By the formula's charges, its Tl has a partly filled s shell, so in the real crystal those ions may split into two valences, and have no moments. In our tests the lowest forms of BaBiO₃, SrBiO₃ and BiO₂ had two Bi sites and no moments."]}, "run_times": {"this_property": ["HSE06 single point with band energies, 2 runs (14 atoms, 16 k-points, spin-polarised): 59 s (bands at 9 k-points) and 63 s (bands at 3 k-points) on 16 vCPUs (Intel Xeon)."]}}